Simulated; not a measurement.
{"formula": "MgRuP", "space_group": "Pnma", "property": "optical response and colour of a metal", "method": {"name": "r²SCAN", "program": "dft", "known_error": "In our tests on 21 metals, its reflectance near 633 nm missed the measured one by 4 percentage points in the median, but by 19 to 28 in copper, TiN and AuAl₂, and in an earlier test by 38 in VN."}, "notes": ["The spectrum is that of independent particles, without local fields or spin–orbit coupling. The free electrons' damping isn't calculated, but taken as 0.1 eV. The transitions between bands are smeared by 0.1 eV, and their lifetimes, which would smooth peaks and dips, are left out.", "A reflectance is a flat surface's at normal incidence, and the colour is that of its mirror reflection in daylight. They and ε are means over polarisations. The film is free-standing and has that mean ε, and the sunlight is AM1.5G. The sphere is far smaller than the wavelength, and a value for a range is a mean over photon energy. The dip is the lowest clear local minimum from 390 to 750 nm, and its place is only rough.", "The lowest plasmon is taken as the first energy at which ε₁ rises through zero with an ε₂ under 2, or under 5 if that zero is sharp. The strongest peak of energy loss can lie far higher. Over 8 eV ε₁ often grazes zero, so the plasmon can be many eV wide, and another zero could have counted. Its energy hasn't been tested against measurement."], "values": {"unscreened_plasma_energy_of_free_electrons_eV": 3.7, "least_unscreened_plasma_energy_over_polarisations_eV": 3.14, "polarisation_of_plasmon_and_onset": "along b", "lowest_plasmon_eV": 20.72, "interband_onset_eV": null, "reflectance_percent": {"450 nm": 44, "550 nm": 42, "633 nm": 45, "650 nm": 45}, "permittivity_at_633_nm": {"ε1": 4.4, "ε2": 16}, "dip_in_reflectance": {"wavelength_nm": 540, "reflectance_percent": 42}, "interband_ε2": {"0.5 eV": 21, "0.75 eV": 16, "1 eV": 15, "1.25 eV": 21, "1.5 eV": 20, "2 eV": 15, "3 eV": 15, "5 eV": 8.8}, "colour_CIELAB": {"L*": 71, "a*": 3, "b*": -2, "C*": 3}, "sunlight_absorbed_by_an_opaque_piece_percent": 52, "daylight_through_a_10_nm_film_percent": 31, "width_of_hyperbolic_range_eV": 0.0, "absorption_of_a_small_sphere_in_water_um2_per_um3": {"400 to 700 nm": 12, "700 to 1350 nm": 5.7}, "mean_interband_ε2_from_800_to_2500_nm": 18}, "structure": {"cell": {"a": 6.493, "b": 3.885, "c": 6.942}, "sites": [["Mg", "4c", 0.0172, 0.25, 0.1666], ["Ru", "4c", 0.1523, 0.25, 0.5487], ["P", "4c", 0.2935, 0.25, 0.8683]], "relaxed_in": "r²SCAN", "starting_structure": "a calculated one from the Open Quantum Materials Database"}, "ground_state": {"method": "r²SCAN", "program": "dft", "energy_above_hull_meV_per_atom": 0, "magnetic_order": "none"}, "notes_on_the_results": {"notes": ["The free electrons' plasma energy is 3.70 eV (3.1 along a, 4.6 along b and 3.1 along c). The plasmon is given for light polarised along b, where the crystal conducts best. That polarisation's ε₁ first rises through zero at 1.02 eV, but with an ε₂ of 18 that is too damped to count as a plasmon. The lowest zero that is sharp, or has little loss, is the plasmon at 20.72 eV.", "Up to 8 eV, the mean ε₂ of the transitions between bands has local peaks of 22 at 1.4 eV and 8.7 at 6.7 eV. For light polarised along b, the ε₂ of the transitions between bands is already over 1 at 0.3 eV, the lowest energy that is looked at, so no onset is given. A clear window, in which it stays under 1 just above the plasmon, is looked for only where the plasmon lies under 5 eV.", "At 633 nm, by axis, ε is 5.8 + 8.6i along a, 2.7 + 18i along b and 4.7 + 20i along c. Depending on the polarisation, it reflects 33% along a, 50% along b and 51% along c, a contrast of 17 points by the unrounded values.", "The absorption of a small sphere of it in water has no strong, clear peak between 0.5 and 5 eV, but rises to 45 μm² per μm³ by 5 eV. The sphere's plasmon needs ε₁ near −3.5 and a small ε₂.", "From 2.89 eV to 4.45 eV, ε₁ is negative for one polarisation and positive for another, and that is the widest of several such stretches. But to count as hyperbolic it has to be larger in size than ε₂ in both, and no such range is 0.05 eV wide. Within that stretch it comes nearest at 3.24 eV, where ε is 11 + 9.2i along a, −3.4 + 12i along b and −3.1 + 15i along c."]}, "run_times": {"this_property": ["r²SCAN single point with independent-particle optics (12 atoms, 350 k-points, 175-point k-mesh for the optics, 138 bands, k·p interpolation between the k-points): 87 s on 4 vCPUs (AMD EPYC)."]}}